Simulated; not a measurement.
{"formula": "Zr3GeCN", "space_group": "P-3m1", "property": "electric field gradients and quadrupole couplings", "method": {"name": "r²SCAN", "program": "dft", "known_error": "In our tests on 74 crystals, 83 quadrupole couplings of various elements lay typically 10% from the measured ones, and within 25% four times in five, though small ones can be far off."}, "notes": ["The gradients are for atoms at rest. Vzz is the tensor's principal value of largest size. A coupling is the size of eQVzz/h, for the isotope's tabulated quadrupole moment Q (Stone, IAEA, INDC(NDS)-0833, 2021). A site's number counts its element's sites in the structure's order."], "structure": {"cell": {"a": 3.299, "c": 19.05}, "sites": [["Zr", "1a", 0, 0, 0], ["Zr", "1b", 0, 0, 0.5], ["Zr", "2d", "1/3", "2/3", 0.1361], ["Zr", "2d", "1/3", "2/3", 0.362], ["Ge", "2c", 0, 0, 0.2483], ["C", "2d", "1/3", "2/3", 0.5739], ["N", "2d", "1/3", "2/3", 0.9319]], "relaxed_in": "r²SCAN", "starting_structure": "a calculated one from the Open Quantum Materials Database"}, "values": {"sites": {"Zr1": {"Vzz_1e21_V_per_m2": 0.2, "asymmetry": 0.0, "isotope": "91Zr", "quadrupole_coupling_size_MHz": 0.842, "highest_NQR_line_MHz": 0.253}, "Zr2": {"Vzz_1e21_V_per_m2": -0.36, "asymmetry": 0.0, "isotope": "91Zr", "quadrupole_coupling_size_MHz": 1.54, "highest_NQR_line_MHz": 0.462}, "Zr3": {"Vzz_1e21_V_per_m2": 0.38, "asymmetry": 0.0, "isotope": "91Zr", "quadrupole_coupling_size_MHz": 1.62, "highest_NQR_line_MHz": 0.487}, "Zr4": {"Vzz_1e21_V_per_m2": 2.47, "asymmetry": 0.0, "isotope": "91Zr", "quadrupole_coupling_size_MHz": 10.5, "highest_NQR_line_MHz": 3.16}, "Ge": {"Vzz_1e21_V_per_m2": -20.8, "asymmetry": 0.0, "isotope": "73Ge", "quadrupole_coupling_size_MHz": 98.5, "highest_NQR_line_MHz": 16.4}, "C": {"Vzz_1e21_V_per_m2": 0.4, "asymmetry": 0.0}, "N": {"Vzz_1e21_V_per_m2": -0.36, "asymmetry": 0.0, "Vzz_axis": "along c", "isotope": "14N", "quadrupole_coupling_size_MHz": 0.177, "highest_NQR_line_MHz": 0.133}}}, "ground_state": {"method": "r²SCAN", "program": "dft", "energy_above_hull_meV_per_atom": 95, "magnetic_order": "none"}, "notes_on_the_results": {"notes": ["By Löwdin's projections, N's p orbital along the axis of Vzz holds 1.42 electrons, and the two across it 1.40 each on average. These counts move charge from anions to cations, so they compare only between sites with like neighbours, and to about 0.03 electron. In our tests an imbalance of under 0.2 electron followed the gradient poorly.", "At Zr1, Zr2, Zr3, Zr4, Ge and C, a coarser mesh of k-points may change the gradient by up to a quarter, or by 0.04 × 10²¹ V/m² where it is small."]}, "run_times": {"this_property": ["r²SCAN single point with electric field gradients (12 atoms, 1,444 k-points): 7 s on 16 vCPUs (AMD EPYC).", "r²SCAN single point with electric field gradients (12 atoms, 576 k-points): 30 s on 4 vCPUs (Intel Xeon).", "r²SCAN single point (12 atoms, 576 k-points): 38 s on 4 vCPUs (Intel Xeon).", "Together these used 6.4 vCPU-minutes."]}}